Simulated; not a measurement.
{"property": "hyperfine couplings of a paramagnetic defect, as ESR and ENDOR would see them", "host": "crystalline InGaZnO₄, with Ga and Zn ordered in rows", "formula": "InGaZnO4", "defect": "a vacancy of O next to a vacancy of O", "symbol": "v_O–v_O", "charge": 1, "spin_S": "1/2", "lies_on": "site 4 of O's 4 kinds (3 In and 1 Zn at a mean 2.12 Å in the crystal) and site 4 of O's 4 kinds (3 In and 1 Zn at a mean 2.12 Å in the crystal)", "method": "Every coupling is calculated by DFT, and not measured, in the plane-wave PAW program VASP 6.6.1 (a patched build), with the tensors as in Szász, Hornos, Marsman and Gali (Phys. Rev. B 88, 075202). Each is under its method's name: the screened hybrid HSE06; DD-PBE0, an unscreened hybrid with a share of 1/ε∞ = 0.247 of exact exchange (with ε∞ from r²SCAN in our DFT code); the meta-GGA r²SCAN; or the GGA PBEsol. With less exact exchange a trapped carrier tends to spread further. The cell has 168 sites, on r²SCAN's lattice from our DFT code, with one mean-value k-point, a cutoff of 405 eV and the PAW files Ga_d_GW, In_d, O and Zn_GW. The starting structure and the spin came from an earlier search over sites, shapes and spins, in r²SCAN and HSE06 in our DFT code. HSE06 relaxed it at that spin, aiming at forces under 0.05 eV/Å. Each method was then made self-consistent at that one structure and spin, from HSE06's orbitals. To show the one k-point's error, which is probably smaller in the hybrids, PBEsol was also run on a 2×2×2 Monkhorst–Pack mesh. The contact term includes VASP's perturbative term for the core's polarisation at O, which VASP finds with a GGA's potential in every method. It leaves out the frozen core's polarisation at Ga, In and Zn. The calculation is scalar-relativistic, with no spin–orbit coupling, and so has no g shift and no orbital term. It has no vibrations either. Nuclear spins, moments and abundances are from EasySpin's table, after Stone (IAEA INDC(NDS)-0658 and 0650). For Zn the quadrupole moment is from Stone's later table (INDC(NDS)-0833).", "lab_check": "For nuclei other than transition-metal guests' own, the method passed its check against 73 measured couplings of 45 centres: HSE06's median error in a coupling's size was 7%, with 65 within 30%. DD-PBE0's was 7%, r²SCAN's 10% and PBEsol's 19%. HSE06's median error in 16 measured quadrupole couplings' sizes was 8%, and 58 of 71 centres had the point group of their source's model. Signs weren't checked, and many of the measured values were read from abstracts or from others' tables. Another 8 measured centres have no finished calculation.", "known_error": "In tests in HSE06 on a few centres, the largest coupling of the atom with the most spin changed by up to 7% in a cell twice as large (5 centres, in SiC, AlN, Si₃N₄ and HfO₂), by up to 3% with a higher cutoff and finer grids (9 centres), and by under 1% when relaxed further (10). In the first two of those tests, weaker couplings changed by up to 11% and 6%. All of those were at the Γ point. For five more centres in smaller cells of InGaZnO₄, In₂O₃ and ZnO, three of them at a mean-value point, the higher cutoff and finer grids changed none by over 4%. In narrower gaps the spin reaches further, and the errors are larger: for Se⁺ in Si, in PBEsol, 512 sites on a mesh changed the nearest Si's coupling by about 20%, and a weaker one by over a factor of two. Each PAW file was tested on a few small radicals or free ions, against all-electron X2C in PySCF in the same functional, with the coupling's operator by our own code. Each isotope below has VASP's error in a for the worst test with s-like spin, and for the worst with pure p or d spin, whose a comes from polarisation alone, where there was such a test. Those errors are percentages of the all-electron HSE06 value, and a positive one lies on the side away from zero. With p or d spin, much of r²SCAN's and PBEsol's difference from HSE06 in a is this error in the core's treatment, so b and the atoms' spins compare the functionals more fairly. The field gradients weren't tested in that way. Quadrupole couplings of B, Zn, Ga, Ge and In may be somewhat off. Searching 61 defects again, with three times the random moves, found a lower state at 7 of their 183 stable charges (4%).", "definitions": "Couplings are for H = S·A·I, with the state's whole spin S, and include the sign of the isotope's magnetic moment. The isotropic part a is the contact term. The axial part b is half of the dipolar principal value of largest size, so an axial tensor has a + 2b along its axis and a − b across it. At g = 2, 28.0 MHz splits a line by 1 mT. Vzz is the electric field gradient's principal value of largest size, and η is |Vxx − Vyy|/|Vzz|. In the methods other than HSE06, b and Vzz are from the principal values whose axes lie nearest to HSE06's. An atom's spin is the net spin, in electrons, of all the space that is nearer to it than to any other atom, so a vacancy's is shared among its neighbours. The parts by angular momentum are those within its PAW sphere, which misses much of a diffuse orbital and can take in some of a neighbour's. Places are in Å from the defect's middle. They and the axes are in the Cartesian frame of the primitive cell below. A small v is a vacancy.", "notes": ["In the search this charge was never the lowest, at any Fermi level in the gap, so it would be seen only out of equilibrium, as after light or irradiation."], "structure_in_HSE06": {"in_words": "A 4-fold site of O is empty. A 4-fold site of O is empty. The two empty sites are 2.81 Å apart.", "atoms_as_element_x_y_z_spin": ["In -0.78 1.32 0.02 0.08", "In 0.78 -1.33 -0.02 0.08", "Zn -0.83 -0.48 3.14 0.07", "Zn 0.82 0.48 -3.14 0.07", "In -2.54 -1.47 -0.04 0.14", "In 2.55 1.47 0.04 0.14", "O 0.89 2.38 1.12 0.03", "O -0.89 -2.38 -1.12 0.03", "O 2.51 -0.43 1.12 0.03", "O -2.51 0.43 -1.12 0.03", "O 2.51 1.45 -3.17 0.02", "O -2.51 -1.46 3.17 0.02", "O 0.87 -1.37 3.29 0.01", "O 0.75 -1.44 -3.29 0.01", "O -0.75 1.44 3.29 0.01", "O -0.87 1.37 -3.29 0.01"]}, "spin_on_all_atoms_by_element": {"HSE06": {"Ga": 0.02, "In": 0.45, "O": 0.38, "Zn": 0.15}, "DD-PBE0": {"Ga": 0.02, "In": 0.45, "O": 0.38, "Zn": 0.15}, "r²SCAN": {"Ga": 0.02, "In": 0.42, "O": 0.41, "Zn": 0.15}, "PBEsol": {"Ga": 0.04, "In": 0.35, "O": 0.46, "Zn": 0.14}, "PBEsol on the mesh": {"Ga": 0.07, "In": 0.32, "O": 0.48, "Zn": 0.14}}, "isotopes": {"¹¹⁵In": {"I": "9/2", "γ/2π_MHz/T": 9.386, "Q_barn": 0.77, "natural_abundance_percent": 95.71, "tests_on_radicals": {"with s-like spin": {"all_electron_a_in_HSE06_MHz": 3007, "VASP's_error_percent": {"HSE06": -3, "r²SCAN": 0, "PBEsol": 1}}, "with pure p spin": {"all_electron_a_in_HSE06_MHz": -489, "VASP's_error_percent": {"HSE06": -3, "r²SCAN": 2, "PBEsol": -2}}, "VASP's_error_in_b_in_HSE06_percent": 0}}, "¹⁷O": {"I": "5/2", "γ/2π_MHz/T": -5.774, "Q_barn": -0.0256, "natural_abundance_percent": 0.038, "tests_on_radicals": {"with s-like spin": {"all_electron_a_in_HSE06_MHz": -275, "VASP's_error_percent": {"HSE06": 3, "r²SCAN": 15, "PBEsol": 6}}, "with pure p spin": {"all_electron_a_in_HSE06_MHz": -58.8, "VASP's_error_percent": {"HSE06": 5, "r²SCAN": 69, "PBEsol": 19}}, "VASP's_error_in_b_in_HSE06_percent": 2}}, "⁶⁷Zn": {"I": "5/2", "γ/2π_MHz/T": 2.669, "Q_barn": 0.122, "natural_abundance_percent": 4.1, "tests_on_radicals": {"with s-like spin": {"all_electron_a_in_HSE06_MHz": 577, "VASP's_error_percent": {"HSE06": -2, "r²SCAN": -1, "PBEsol": 0}}, "VASP's_error_in_b_in_HSE06_percent": 3}}, "⁶⁹Ga": {"I": "3/2", "γ/2π_MHz/T": 10.248, "Q_barn": 0.171, "natural_abundance_percent": 60.108, "tests_on_radicals": {"with s-like spin": {"all_electron_a_in_HSE06_MHz": 1783, "VASP's_error_percent": {"HSE06": -1, "r²SCAN": -3, "PBEsol": 0}}, "with pure p spin": {"all_electron_a_in_HSE06_MHz": -310, "VASP's_error_percent": {"HSE06": 22, "r²SCAN": 31, "PBEsol": 5}}, "VASP's_error_in_b_in_HSE06_percent": -2}}}, "about_the_shells": "No symmetry was imposed on the runs. The approximate point group has those of the crystal's operations that keep the nearby atoms within 0.07 Å (0.2 Å in a flexible network, if its bonds match), and the main spins and their couplings within 15%, in HSE06 or on a mesh if one was run. Spins and tensors are averaged over it, since the supercell and its k-point often have less symmetry than the defect. Where they split like nuclei by more than that, the group found is too low. A shell is the nuclei of one element that lie about as far from the defect's middle and whose principal values match within about 5% of the largest, by symmetry or by chance. Its values are their mean, and its place, neighbours and axis are those of one of them. Only the defect's own atoms, those with the most spin and the most strongly coupled are given, and none that lies nearly as close to the defect's image in the next cell. The values are for one frozen structure, whose spin can be gathered on fewer atoms than ESR finds. A real centre that hops or tunnels between like distortions shows their average, and one on another of the host's sites may differ.", "approximate_point_group": "C2h", "shells": [{"nucleus": "¹¹⁵In", "count": 2, "role": "the one with the most spin in HSE06", "place_Å": "2.55 1.47 0.04", "neighbours": "5 O at 2.12 to 2.20 Å", "spin_on_each_atom": {"HSE06": 0.137, "DD-PBE0": 0.136, "r²SCAN": 0.131, "PBEsol": 0.095, "PBEsol on the mesh": 0.078}, "spin_in_its_sphere_in_HSE06": {"s": 0.04, "p": 0.025, "d": 0.007}, "isotropic_a_MHz": {"HSE06": 1145, "DD-PBE0": 1126, "r²SCAN": 1150, "PBEsol": 963, "PBEsol on the mesh": 817}, "axial_b_MHz": {"HSE06": 32.3, "DD-PBE0": 32.3, "r²SCAN": 30.4, "PBEsol": 20.9, "PBEsol on the mesh": 16.9}, "principal_values_in_HSE06_MHz": [1209, 1113, 1112], "axis_of_b_in_HSE06": "0.69 0.40 0.60", "quadrupole_coupling_eQVzz/h_MHz": {"HSE06": 153, "DD-PBE0": 154, "r²SCAN": 146, "PBEsol": 160, "PBEsol on the mesh": 166}, "η_in_HSE06": 0.2}, {"nucleus": "¹¹⁵In", "count": 2, "place_Å": "0.78 -1.33 -0.02", "from_the_nearest_atom_with_the_most_spin_Å": 3.3, "neighbours": "4 O at 2.17 to 2.26 Å", "spin_on_each_atom": {"HSE06": 0.084, "DD-PBE0": 0.084, "r²SCAN": 0.074, "PBEsol": 0.066, "PBEsol on the mesh": 0.055}, "spin_in_its_sphere_in_HSE06": {"s": -0.011, "p": 0.02, "d": 0.008}, "isotropic_a_MHz": {"HSE06": -318, "DD-PBE0": -320, "r²SCAN": -299, "PBEsol": -17.5, "PBEsol on the mesh": -35.2}, "axial_b_MHz": {"HSE06": 30.6, "DD-PBE0": 30.8, "r²SCAN": 28.4, "PBEsol": 19.1, "PBEsol on the mesh": 14.5}, "principal_values_in_HSE06_MHz": [-351, -346, -257], "axis_of_b_in_HSE06": "-0.61 -0.35 0.71", "quadrupole_coupling_eQVzz/h_MHz": {"HSE06": 236, "DD-PBE0": 235, "r²SCAN": 226, "PBEsol": 228, "PBEsol on the mesh": 235}, "η_in_HSE06": 0.71}, {"nucleus": "¹⁷O", "count": 4, "place_Å": "2.51 -0.43 1.12", "from_the_nearest_atom_with_the_most_spin_Å": 2.18, "neighbours": "1 Ga at 1.95 Å and 3 In at 2.18 to 2.26 Å", "spin_on_each_atom": {"HSE06": 0.026, "DD-PBE0": 0.026, "r²SCAN": 0.026, "PBEsol": 0.025, "PBEsol on the mesh": 0.023}, "spin_in_its_sphere_in_HSE06": {"s": 0.003, "p": 0.018}, "isotropic_a_MHz": {"HSE06": -21.1, "DD-PBE0": -21.1, "r²SCAN": -21.1, "PBEsol": -17.6, "PBEsol on the mesh": -15.0}, "core's_part_of_a_in_HSE06_MHz": 2.88, "axial_b_MHz": {"HSE06": -4.6, "DD-PBE0": -4.63, "r²SCAN": -4.49, "PBEsol": -3.49, "PBEsol on the mesh": -2.87}, "principal_values_in_HSE06_MHz": [-30.3, -17.2, -15.9], "axis_of_b_in_HSE06": "0.11 -0.66 0.75", "quadrupole_coupling_eQVzz/h_MHz": {"HSE06": -1.65, "DD-PBE0": -1.64, "r²SCAN": -1.59, "PBEsol": -1.68, "PBEsol on the mesh": -1.76}, "η_in_HSE06": 0.17}, {"nucleus": "¹⁷O", "count": 2, "place_Å": "2.51 1.45 -3.17", "from_the_nearest_atom_with_the_most_spin_Å": 3.21, "neighbours": "2 Ga at 1.90 to 1.91 Å and 1 Zn at 1.95 Å", "spin_on_each_atom": {"HSE06": 0.024, "DD-PBE0": 0.024, "r²SCAN": 0.025, "PBEsol": 0.021, "PBEsol on the mesh": 0.017}, "spin_in_its_sphere_in_HSE06": {"s": 0.003, "p": 0.014}, "isotropic_a_MHz": {"HSE06": -23.6, "DD-PBE0": -23.6, "r²SCAN": -25.6, "PBEsol": -27.8, "PBEsol on the mesh": -29.3}, "core's_part_of_a_in_HSE06_MHz": 1.97, "axial_b_MHz": {"HSE06": -2.96, "DD-PBE0": -3.01, "r²SCAN": -3.23, "PBEsol": -1.95, "PBEsol on the mesh": -1.35}, "principal_values_in_HSE06_MHz": [-29.5, -20.7, -20.6], "axis_of_b_in_HSE06": "-0.51 -0.30 0.80", "quadrupole_coupling_eQVzz/h_MHz": {"HSE06": 5.61, "DD-PBE0": 5.61, "r²SCAN": 5.51, "PBEsol": 5.4, "PBEsol on the mesh": 5.38}, "η_in_HSE06": 0.16}, {"nucleus": "¹⁷O", "count": 4, "place_Å": "4.15 0.50 -1.10", "from_the_nearest_atom_with_the_most_spin_Å": 2.19, "neighbours": "1 Ga at 1.94 Å and 3 In at 2.19 to 2.24 Å", "spin_on_each_atom": {"HSE06": 0.02, "DD-PBE0": 0.02, "r²SCAN": 0.02, "PBEsol": 0.018, "PBEsol on the mesh": 0.016}, "spin_in_its_sphere_in_HSE06": {"s": 0.003, "p": 0.012}, "isotropic_a_MHz": {"HSE06": -20.7, "DD-PBE0": -20.6, "r²SCAN": -21.4, "PBEsol": -23.6, "PBEsol on the mesh": -23.2}, "core's_part_of_a_in_HSE06_MHz": 1.68, "axial_b_MHz": {"HSE06": -2.54, "DD-PBE0": -2.58, "r²SCAN": -2.57, "PBEsol": -1.91, "PBEsol on the mesh": -1.44}, "principal_values_in_HSE06_MHz": [-25.8, -18.2, -18.2], "axis_of_b_in_HSE06": "0.95 -0.25 -0.19", "quadrupole_coupling_eQVzz/h_MHz": {"HSE06": -1.54, "DD-PBE0": -1.53, "r²SCAN": -1.48, "PBEsol": -1.53, "PBEsol on the mesh": -1.52}, "η_in_HSE06": 0.36}, {"nucleus": "⁶⁷Zn", "count": 2, "place_Å": "-0.83 -0.48 3.14", "from_the_nearest_atom_with_the_most_spin_Å": 3.75, "neighbours": "4 O at 1.93 to 2.17 Å", "spin_on_each_atom": {"HSE06": 0.074, "DD-PBE0": 0.074, "r²SCAN": 0.07, "PBEsol": 0.053, "PBEsol on the mesh": 0.044}, "spin_in_its_sphere_in_HSE06": {"s": 0.004, "p": 0.007, "d": 0.005}, "isotropic_a_MHz": {"HSE06": 17.1, "DD-PBE0": 16.9, "r²SCAN": 18.6, "PBEsol": 20.9, "PBEsol on the mesh": 20.2}, "axial_b_MHz": {"HSE06": 2.08, "DD-PBE0": 2.1, "r²SCAN": 2.14, "PBEsol": 1.56, "PBEsol on the mesh": 1.26}, "principal_values_in_HSE06_MHz": [21.3, 15.1, 14.9], "axis_of_b_in_HSE06": "0.05 0.03 1.00", "quadrupole_coupling_eQVzz/h_MHz": {"HSE06": 25.7, "DD-PBE0": 25.7, "r²SCAN": 25.1, "PBEsol": 25.3, "PBEsol on the mesh": 25.9}, "η_in_HSE06": 0.07}, {"nucleus": "⁶⁹Ga", "count": 4, "place_Å": "-2.50 -3.36 3.04", "from_the_nearest_atom_with_the_most_spin_Å": 3.62, "neighbours": "5 O at 1.88 to 2.15 Å", "spin_on_each_atom": {"HSE06": 0.001, "DD-PBE0": 0.001, "r²SCAN": 0.002, "PBEsol": 0.004, "PBEsol on the mesh": 0.005}, "spin_in_its_sphere_in_HSE06": {"s": 0.001}, "isotropic_a_MHz": {"HSE06": 15.1, "DD-PBE0": 14.8, "r²SCAN": 22.1, "PBEsol": 48.2, "PBEsol on the mesh": 63.0}, "axial_b_MHz": {"HSE06": 0.15, "DD-PBE0": 0.15, "r²SCAN": 0.13, "PBEsol": 0.12, "PBEsol on the mesh": 0.07}, "principal_values_in_HSE06_MHz": [15.5, 15.1, 14.9], "axis_of_b_in_HSE06": "0.20 0.80 -0.56", "quadrupole_coupling_eQVzz/h_MHz": {"HSE06": 8.45, "DD-PBE0": 8.46, "r²SCAN": 7.94, "PBEsol": 7.39, "PBEsol on the mesh": 7.45}, "η_in_HSE06": 0.5}, {"nucleus": "¹⁷O", "count": 4, "place_Å": "2.46 -2.31 -0.98", "from_the_nearest_atom_with_the_most_spin_Å": 3.91, "neighbours": "1 Zn at 1.98 Å and 3 In at 2.15 to 2.17 Å", "spin_on_each_atom": {"HSE06": 0.013, "DD-PBE0": 0.013, "r²SCAN": 0.012, "PBEsol": 0.011, "PBEsol on the mesh": 0.01}, "spin_in_its_sphere_in_HSE06": {"s": 0.001, "p": 0.007}, "isotropic_a_MHz": {"HSE06": -9.66, "DD-PBE0": -9.68, "r²SCAN": -9.73, "PBEsol": -10.4, "PBEsol on the mesh": -10.0}, "core's_part_of_a_in_HSE06_MHz": 1.12, "axial_b_MHz": {"HSE06": -1.68, "DD-PBE0": -1.71, "r²SCAN": -1.76, "PBEsol": -1.33, "PBEsol on the mesh": -1.14}, "principal_values_in_HSE06_MHz": [-13.0, -8.03, -7.92], "axis_of_b_in_HSE06": "-0.31 0.95 0.06", "quadrupole_coupling_eQVzz/h_MHz": {"HSE06": 1.06, "DD-PBE0": 1.06, "r²SCAN": 1.03, "PBEsol": 1.01, "PBEsol on the mesh": 1.02}, "η_in_HSE06": 0.98}], "agreement_between_methods": {"about": "Each is against HSE06. The overlap is 1 − Σ|s − s′|/Σ(|s| + |s′|) over all atoms, and is 1 where their spins are the same. The counts and the mean are over the shells above that have a principal value of 5 MHz or more in HSE06, and the mean is of the changes' sizes, in the principal value whose axis lies nearest to that of HSE06's largest. DD-PBE0 has nearly HSE06's share of exact exchange in this host, so their agreement is little test.", "DD-PBE0": {"overlap_of_the_atoms'_spins": 1.0, "shells_with_the_same_sign_of_a": "8 of 8", "same_strongest_shell": true, "mean_change_in_the_largest_principal_value_percent": 1}, "r²SCAN": {"overlap_of_the_atoms'_spins": 0.96, "shells_with_the_same_sign_of_a": "8 of 8", "same_strongest_shell": true, "mean_change_in_the_largest_principal_value_percent": 9}, "PBEsol": {"overlap_of_the_atoms'_spins": 0.82, "shells_with_the_same_sign_of_a": "8 of 8", "same_strongest_shell": true, "mean_change_in_the_largest_principal_value_percent": 46}}, "host_crystal": {"space_group": "P2/m", "primitive_cell_Å": ["6.6346 0.0248 0.0275", "-1.6479 2.8543 0.0000", "1.6985 0.9806 8.6074"], "supercell_matrix": [[-2, -3, 1], [0, 3, -1], [-1, -3, -1]], "nearest_image_Å": 13.2}, "run_times": ["a rough start in PBEsol or PBEsol+U, an HSE06 relaxation, and the couplings in HSE06 and then in the three other methods, and in PBEsol on a mesh, in VASP (166 atoms): 17,165 s on 32 vCPUs (AMD EPYC)."]}